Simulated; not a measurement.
{"property": "capture of carriers at a defect's level", "host": "tetragonal SrTiO₃", "formula": "SrTiO3", "space_group": "I4/mcm", "defect": "Cd on a site of Ti", "symbol": "Cd_Ti", "level": "(+1/0)", "series": ["Capture at the levels of Cd_Ti in tetragonal SrTiO₃", "Capture at the (+1/0) level of Cd_Ti in tetragonal SrTiO₃, alone and with a neighbouring defect", "Capture at the (+1/0) level of defects on a site of Ti in tetragonal SrTiO₃", "Capture at the (+1/0) level of Cd on a cation's site, in several hosts"], "method": "Every value is calculated by DFT, and not measured, in our plane-wave PAW DFT code. Each is under its method's name: the screened hybrid HSE06; DD-r²SCAN, which is r²SCAN with a share of 1/ε∞ = 0.177 of unscreened exact exchange; the middle-range hybrid HISS; or plain r²SCAN, whose gap is too narrow. The cell has 130 sites, on r²SCAN's lattice, with one mean-value k-point and smooth cutoffs centred on 510 eV (HSE06 and HISS) and 540 eV (DD-r²SCAN and r²SCAN). Each charge's start came from a search of many sites, shapes and spins in r²SCAN and HSE06. HSE06 relaxed those starts. To find two states that a downhill path joins, one charge's structure is then given the other charge and relaxed. Each method relaxed both states at those spins, and followed each along the line through the minima, with closed shells kept unpolarised. Lower electronic states were searched for at both minima's structures, and not at the other points. The points take a looser SCF tolerance than the default, which moved a test's energy by under 0.2 meV. Where the carrier leaves its orbital on the defect, the difference of the two curves is extended as a straight line. Levels have Kumagai and Oba's correction (Phys. Rev. B 89, 195205), and count from that method's own band edges. The ions beyond the cell are added, as a second vibration that a point charge displaces, to the relaxation energies, Huang–Rhys factors, light, barriers and cross-sections. Cross-sections follow Alkauskas, Yan and Van de Walle (Phys. Rev. B 90, 075202), on each method's anharmonic curves. All take HSE06's electron–phonon coupling with the bands within 26 meV of the edge, uncorrected for the cell's charge, and a point charge's Sommerfeld factor at HSE06's harmonic mean mass. That analysis is by our own code. There is no spin–orbit coupling, dispersion term, vibrational entropy or narrowing of the gap by vibrations.", "lab_check": {"result": "This kind missed most of the marks that were set before it was compared with measurements. Only its levels passed. The figures are HSE06's, mostly for Si, Ge and GaN, and no gate oxide or silicon nitride was checked.", "levels": "Passed in HSE06 and DD-r²SCAN, and missed in the other two. 55 of 57 were found, and missed by 0.13 eV on average (10% of the gap), and by up to 0.67. DD-r²SCAN's missed by 0.13, HISS's by 0.18 and r²SCAN's by 0.28. Differences within a host missed by 0.14 eV, which is 90% of their mean size, though those over 0.2 eV had the right sign in 93% of pairs. The only three in oxides (Ga₂O₃ and ZnO) were all about 0.4 eV too shallow (34 to 71% of their depth). HSE06's gaps of GaN and AlN are 8% too narrow, and the other hybrids' 5 to 16% too wide. Oxides' gaps may be further off.", "relaxation_energies": "Missed. 20 were too large by 0.17 eV on average (53% of the measured mean), as an offset and not a factor, and the other hybrids' were larger still. In GaN about 0.07 eV of that comes from how the measured ones are defined. Changes within a host were good to 28%, and those over 0.1 eV had the right sign in 96% of pairs. Ten phonon energies were 37% too low, largely as they leave out the ions beyond the cell.", "light": "Missed. All 16 energies were too low, by 0.45 eV on average (17%; DD-r²SCAN's missed by 12% and HISS's by 11%) and by up to 1.3 in ZnO, though changes over 0.2 eV within a host all had the right sign. Ten widths in GaN were within 11% on average, but their order was unreliable.", "cross_sections": "Missed badly. 30 of 44 got a value. The 16 that release under three times their relaxation energy were off by a median factor of 10, and by up to 10⁵. The other 14 were off by a median factor of about 6,000, and by up to 10¹⁰ or more, nearly all too low, as were all 7 at attractive centres.", "barriers": "Missed. The cross-sections' own had a value for only 11, which missed by 0.02 eV on average, or as much as their size. Of the 16 classical barriers on the curves, 8 were under 0.1 eV, and the rest were 0.12 to 2.3 eV. So a high barrier or a small cross-section here doesn't show that the real capture is slow."}, "known_error": "A random sample, of 69 levels of 25 defects, was repeated in HSE06 in a cell about twice as large, at one k-point. In gaps over 2 eV the levels moved by 0.3% of the gap on average, the relaxation energies by 1.5% of their mean and the barriers by 5% of theirs. In narrower gaps those were 1.3%, 7% and 27%, the last mostly in a few cases. Cross-sections typically moved under twofold, but at worst by over 10⁵ (in Ge). By the later, fuller set of those repeats, about one in nine distances between the minima, and one in seven Huang–Rhys factors, moved by 10% or more. Searching 26 crossings in all coordinates changed their barriers by about 20% of their mean, and lowered 5 by over 0.1 eV. In a small cell, VASP's HSE06 repeated 172 sums of the two relaxation energies to 0.3% of their mean in the wider gaps, and to 0.5% in the narrower. In one more it ended in another electronic state, and was 55% higher. A barrier that rests on an extended curve is rough. Searching 47 defects again, with three times the random moves, found a state that was over 0.1 eV lower at 5 of their 154 stable charges (3%), all in oxides.", "definitions": "Q is the mass-weighted distance along the straight line from the higher charge's minimum (x = 0) to the lower's (x = 1). A charge's relaxation energy is its energy at the other's structure above its own minimum. Its phonon energy is from the cell's curvature along Q about that minimum, and its Huang–Rhys factor counts the phonons in its relaxation. A barrier on the curves is the least classical energy at which the two states meet, with the carrier at its band's edge. Tunnelling or a crossing off the line can make a real activation energy far lower, and a repulsive centre's field adds to it. Marcus's is (released − λ)²/4λ, for the mean relaxation energy λ, where the two are within twofold. A capture is inverted if it releases more than the final charge's relaxation energy. Light's energies are vertical ones, between the level and that band's edge. They're given where they lie in the gap and both charges keep the carrier on the defect, and don't show that it glows. A width is at half height, for a Gaussian. It takes one vibration along the line for all those in the cell, and so is narrower than they would give wherever soft and stiff ones both take part. A cross-section is for direct capture by many phonons alone, into one final structure, and is the coefficient over √(3kT/m), with the density-of-states mass. It leaves out capture through excited or hydrogen-like states, other vibrations, Auger capture and light, so a real one can be far larger. The carrier is taken to be in its band, though many oxides trap holes by themselves. A host's atom between the sites, with an empty site beside it, has sometimes just swung aside by about 1 Å, with its bonds whole. A small v is a vacancy.", "notes_with_values_in_HSE06_unless_they_name_another_method": ["This host has a very soft polar vibration, so its values depend more than most on the cell and the lattice.", "Some of these results are doubtful; see the notes after them."], "band_gap_eV": {"HSE06": 3.35, "DD-r²SCAN": 3.75, "HISS": 4.06, "r²SCAN": 2.3}, "level_above_valence_band_eV": {"HSE06": 0.49, "DD-r²SCAN": 0.68, "HISS": 0.82, "r²SCAN": -0.01}, "distance_between_the_minima_u½Å": {"HSE06": 3.33, "DD-r²SCAN": 3.31, "HISS": 3.55, "r²SCAN": 2.94}, "longest_move_of_an_atom_Å": {"HSE06": 0.41, "DD-r²SCAN": 0.39, "HISS": 0.41, "r²SCAN": 0.27}, "part_of_each_relaxation_energy_from_ions_beyond_the_cell_eV": 0.31, "states": [{"charge": 1, "net_spin_μB": 1, "structure_in_HSE06": "One O lies between the sites, with 1 O at 1.46 Å, 1 Ti at 1.97 Å and 2 Sr at 2.40 to 2.44 Å. One Cd lies on a 6-fold site of Ti, with 6 O at 2.13 to 2.70 Å. A 6-fold site of O is empty, 1.31 Å from the O and 1.84 Å from the Cd. Those two atoms are 2.70 Å apart.", "relaxation_is_a_rough_one_from_an_extended_curve_in": "HSE06, DD-r²SCAN, HISS and r²SCAN", "relaxation_energy_eV": {"HSE06": 1.31, "DD-r²SCAN": 1.32, "HISS": 1.42, "r²SCAN": 0.64}, "phonon_energy_meV": {"HSE06": 30, "DD-r²SCAN": 30, "HISS": 31, "r²SCAN": 21}, "Huang_Rhys_factor": {"HSE06": 36.0, "DD-r²SCAN": 36.0, "HISS": 40.0, "r²SCAN": 19.0}}, {"charge": 0, "net_spin_μB": 0, "structure_in_HSE06": "One O lies between the sites, with 1 O at 1.46 Å, 1 Ti at 1.98 Å and 2 Sr at 2.40 to 2.43 Å. One Cd lies on a 6-fold site of Ti, with 6 O at 2.11 to 2.68 Å. A 6-fold site of O is empty, 1.28 Å from the O and 1.88 Å from the Cd. Those two atoms are 2.68 Å apart.", "relaxation_energy_eV": {"HSE06": 1.53, "DD-r²SCAN": 1.54, "HISS": 1.68, "r²SCAN": 1.01}, "phonon_energy_meV": {"HSE06": 30, "DD-r²SCAN": 30, "HISS": 30, "r²SCAN": 26}, "Huang_Rhys_factor": {"HSE06": 44.0, "DD-r²SCAN": 44.0, "HISS": 49.0, "r²SCAN": 30.0}}], "electron_capture": {"reaction": "Cd_Ti(+1) + e⁻ → Cd_Ti(0)", "centre": "attractive", "energy_released_eV": {"HSE06": 2.86, "DD-r²SCAN": 3.07, "HISS": 3.24, "r²SCAN": 2.31}, "Marcus's_barrier_eV": {"HSE06": 0.37, "DD-r²SCAN": 0.47, "HISS": 0.46, "r²SCAN": 0.67}, "emitted_light_eV": {"HSE06": 1.33, "DD-r²SCAN": 1.53, "HISS": 1.56, "r²SCAN": 1.3}, "its_width_at_0_K_eV": {"HSE06": 0.62, "DD-r²SCAN": 0.62, "HISS": 0.63, "r²SCAN": 0.53}, "doubts_on_the_cross_section": "An attractive centre often captures much faster through its hydrogen-like states.", "direct_multiphonon_cross_section_at_300_K_cm²": {"HSE06": 4.3e-19, "DD-r²SCAN": 6.3e-20, "HISS": 6.4e-20, "r²SCAN": 1.9e-19}, "its_range_among_the_hybrids_in_decades": 0.8, "in_HSE06": {"coupling_eV_per_u½Å": 0.019, "coupling_taken_at": "Cd_Ti(+1)", "Sommerfeld_factor_at_300_K": 1.2, "coefficient_at_300_K_cm³_per_s": 4.9e-12, "cross_section_cm²": {"150 K": 8.9e-20, "450 K": 1.6e-18}, "its_activation_energy_near_300_K_eV": 0.08}}, "hole_capture": {"reaction": "Cd_Ti(0) + h⁺ → Cd_Ti(+1)", "centre": "neutral", "energy_released_eV": {"HSE06": 0.49, "DD-r²SCAN": 0.68, "HISS": 0.82, "r²SCAN": -0.01}, "barrier_rests_on_an_extended_curve_in": "HSE06, DD-r²SCAN, HISS and r²SCAN", "barrier_on_the_curves_eV": {"DD-r²SCAN": 0.08, "HISS": 0.08}, "Marcus's_barrier_eV": {"HSE06": 0.15, "DD-r²SCAN": 0.1, "HISS": 0.09, "r²SCAN": 0.21}, "absorbed_light_that_frees_the_carrier_eV": {"HSE06": 2.03, "DD-r²SCAN": 2.22, "HISS": 2.5, "r²SCAN": 1.0}, "direct_multiphonon_cross_section_at_300_K_cm²": {"HSE06": 3.4e-17, "DD-r²SCAN": 2.7e-16, "HISS": 3.8e-16, "r²SCAN": 5.5e-18}, "its_range_among_the_hybrids_in_decades": 1.0, "in_HSE06": {"coupling_eV_per_u½Å": 0.012, "coupling_taken_at": "Cd_Ti(+1)", "Sommerfeld_factor_at_300_K": 1.0, "coefficient_at_300_K_cm³_per_s": 2.2e-10, "cross_section_cm²": {"150 K": 6e-18, "450 K": 8.1e-17}, "its_activation_energy_near_300_K_eV": 0.06}}, "agreement_between_methods": {"the_level_lies": {"in the gap's lower half": "HSE06, DD-r²SCAN and HISS", "outside the gap": "r²SCAN"}, "the_lower_barrier_on_the_curves_is": {"the hole's": "HSE06, DD-r²SCAN, HISS and r²SCAN"}, "the_electron's_capture_is": {"inverted": "HSE06, DD-r²SCAN, HISS and r²SCAN"}, "the_hole's_capture_is": {"not inverted": "HSE06, DD-r²SCAN, HISS and r²SCAN"}, "range_of_λ_among_the_hybrids_as_percent_of_its_mean": 9}, "atoms_in_HSE06": {"orbital_that_takes_the_carrier": "By Löwdin's projections at x = 0.5 and one k-point, which can make like atoms differ, it has 41% on O11 (mostly p), 29% on O6 (mostly p) and 7% on O13 (mostly p), and 13% on the half of the atoms that is furthest from the defect.", "bonds_and_near_distances_that_change_most_Å_from_+1_to_0": ["Sr5–O6 3.275 → 2.850", "O6–O11 2.22 → 2.64", "Sr4–O6 3.306 → 2.946", "Sr2–O6 2.522 → 2.744", "Sr3–O6 2.497 → 2.659", "O12–Ti2 1.869 → 2.030", "O12–Ti3 2.034 → 1.889"], "columns": "atom | place at x = 0, in Å from the defect's middle | move to x = 1, in Å | moments at x = 0 and 1, in μB | Bader charges likewise", "nearest_atoms": ["O1 | 0.73 -0.73 -0.74 | -0.04 0.02 0.01 | 0.00 0.00 | -0.73 -0.74", "Cd1 | -0.96 1.07 0.34 | -0.06 -0.02 0.00 | 0.03 0.00 | 1.34 1.32", "O2 | 1.55 -1.67 -1.50 | -0.02 0.03 0.01 | 0.00 0.00 | -0.77 -0.77", "Ti1 | 1.83 -1.72 0.56 | -0.02 0.02 0.01 | 0.00 0.00 | 2.33 2.33", "O3 | -1.13 1.37 -1.75 | -0.05 0.02 -0.02 | 0.01 0.00 | -1.27 -1.28", "O4 | -0.91 0.81 2.46 | -0.03 -0.03 0.02 | 0.01 0.00 | -1.28 -1.28", "O5 | -2.44 -0.48 0.23 | -0.01 -0.02 -0.02 | 0.00 0.00 | -1.29 -1.29", "O6 | 0.87 2.23 0.42 | -0.32 0.25 0.04 | 0.37 0.00 | -1.12 -1.30", "O7 | -2.48 2.62 0.57 | -0.09 -0.03 0.02 | 0.01 0.00 | -1.30 -1.30", "Sr1 | -1.23 -1.76 -1.69 | -0.01 -0.01 -0.02 | 0.00 0.00 | 1.63 1.62", "Sr2 | 1.81 1.24 -1.70 | -0.01 0.02 0.04 | 0.00 0.00 | 1.63 1.63", "O8 | 1.50 -1.44 2.32 | -0.03 0.05 0.01 | 0.00 0.00 | -1.32 -1.33", "O9 | 3.06 -0.30 0.39 | -0.04 0.06 0.00 | 0.00 0.00 | -1.34 -1.35", "O10 | 0.26 -3.02 0.49 | -0.02 0.03 0.02 | 0.00 0.00 | -1.34 -1.34", "Sr3 | 1.80 1.16 2.48 | -0.01 0.04 -0.05 | 0.00 0.00 | 1.63 1.63", "Sr4 | -1.09 3.94 -1.62 | 0.04 -0.03 0.06 | 0.00 0.00 | 1.64 1.64", "Sr5 | -1.07 3.95 2.42 | 0.04 -0.05 -0.06 | 0.00 0.00 | 1.64 1.64", "Ti2 | 1.68 3.98 0.44 | 0.05 -0.13 0.00 | -0.01 0.00 | 2.39 2.40", "O11 | 3.07 2.53 0.42 | 0.10 0.08 0.01 | 0.50 0.00 | -1.07 -1.35", "O12 | 0.19 5.11 0.31 | 0.06 0.14 -0.01 | 0.01 0.00 | -1.35 -1.35", "Ti3 | -1.10 6.67 0.43 | 0.07 -0.05 -0.01 | 0.00 0.00 | 2.41 2.40", "O13 | 5.75 2.50 0.42 | 0.12 -0.03 0.02 | 0.05 0.00 | -1.33 -1.34"]}, "curves_in_HSE06": {"columns": "x | Q in u½Å | the cell's energy in eV above its own minimum, of Cd_Ti(+1) | of Cd_Ti(0). Brackets mark a point that the curve leaves out, as one charge's electrons are changing their state there or before it, and a dash one that wasn't obtained.", "points": ["-1.28 | -4.27 | 2.602 | (6.406)", "-0.97 | -3.23 | 1.417 | (4.992)", "-0.66 | -2.20 | 0.623 | 3.547", "-0.36 | -1.21 | 0.175 | 2.336", "0.00 | 0.00 | 0.000 | 1.222", "0.25 | 0.83 | 0.070 | 0.675", "0.50 | 1.66 | 0.251 | 0.296", "0.75 | 2.50 | (0.477) | 0.074", "1.00 | 3.33 | (0.570) | 0.000", "1.34 | 4.47 | (0.699) | 0.143", "1.70 | 5.66 | (1.150) | 0.618", "2.04 | 6.78 | (1.937) | 1.429", "2.36 | 7.86 | – | 2.631"]}, "host_crystal": {"primitive_cell_Å": ["-5.5178 0.0000 0.0000", "0.0000 -5.5178 0.0000", "2.7589 2.7589 3.9129"], "supercell_matrix": [[-2, 1, 0], [-1, -1, 1], [2, 1, 3]], "nearest_image_Å": 12.3, "means_over_directions_in_r²SCAN": {"optical_permittivity": 5.65, "static_permittivity": 335.0, "mean_longitudinal_optical_phonon_meV": 91}, "masses_of_one_band_and_valley_in_HSE06": {"electron": {"density_of_states": 1.0, "harmonic_mean": 0.59}, "hole": {"density_of_states": 3.2, "harmonic_mean": 1.2}}}, "notes_on_the_results": {"notes_with_values_in_HSE06_unless_they_name_another_method": ["This Cd_Ti(0) lies 0.03 eV above the lowest that was found at that charge. The level between the two charges' lowest states is at 0.46 eV from the valence band's edge.", "In r²SCAN the level lies outside the gap, so one of the two charges would give up its carrier to a band.", "With no defect, this host traps two holes in HSE06 as an O–O bond, and this level is little deeper than that, if at all. ", "In the search for starts, HSE06's perfect cell of this host gained energy by distorting, and a defect's two charges may take unequal parts of that gain."]}, "run_times": ["HSE06 relaxation and search for lower electronic states in our DFT code, 3 runs (130 atoms): 24 to 29 s each on one H100.", "HSE06 in our DFT code: both charges' relaxations, the points of both curves, and the searches for lower electronic states (130 atoms): 189 s on one H100.", "HSE06 relaxation of the perfect supercell, and band edges in the primitive cell, in our DFT code (130 atoms): 22 s on one H100.", "HSE06 electron–phonon couplings with the band edges in our DFT code (130 atoms): 79 s on one H100.", "DD-r²SCAN in our DFT code: both charges' relaxations, the points of both curves, and the searches for lower electronic states (130 atoms): 241 s on one H100.", "DD-r²SCAN relaxation of the perfect supercell, and band edges in the primitive cell, in our DFT code (130 atoms): 32 s on one H100.", "HISS in our DFT code: both charges' relaxations, the points of both curves, and the searches for lower electronic states (130 atoms): 245 s on one H100.", "HISS relaxation of the perfect supercell, and band edges in the primitive cell, in our DFT code (130 atoms): 38 s on one H100.", "r²SCAN in our DFT code: both charges' relaxations, the points of both curves, and the searches for lower electronic states (130 atoms): 395 s on 32 vCPUs (AMD EPYC).", "r²SCAN relaxation of the perfect supercell, and band edges in the primitive cell, in our DFT code (130 atoms): 18 s on 32 vCPUs (Intel Xeon)."]}